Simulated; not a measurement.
{"formula": "Mg2GaSn", "space_group": "P4/mmm", "property": "plasma frequency and Fermi velocity", "method": {"name": "r²SCAN", "program": "The DFT code and BoltzTraP2 26.3.1", "known_error": "In our tests on 28 metals, its plasma frequencies missed the measured ones by 13% in the median and were mostly too high, most of all in the magnets Fe and FeSn, at 1.7 and 2.6 times the measured."}, "notes": ["BoltzTraP2 interpolated the bands from 1452 irreducible k-points. The sums over the Fermi surface are at 300 K, without spin–orbit coupling. The plasma frequency is Drude's, unscreened. All electrons are taken to have one mean free path λ, which isn't calculated. Correlations that make electrons heavier are left out.", "The remaining notes are on the crystal's structure and ground state.", "r²SCAN puts grey tin, the reference for Sn, about 0.1 eV per atom too far below white tin, the metal (against the real difference in Mehl et al., arXiv:2010.07168). So a metal's formation energy can be about 0.1 eV too high for each Sn atom, as our fit to measured intermetallics also finds, with a wide scatter. That changes its energy above the hull only where elemental Sn is a competing phase."], "values": {"plasma_frequency_eV": 8.63, "rms_fermi_velocity_1e5_m_per_s": 13.2, "resistivity_times_mean_free_path_1e-16_ohm_m2": 9.12, "lowest_plasma_frequency_eV": 8.4, "highest_plasma_frequency_eV": 8.73, "resistivity_times_mean_free_path_along_best_axis_1e-16_ohm_m2": 9.05, "resistivity_times_mean_free_path_along_worst_axis_1e-16_ohm_m2": 9.27}, "structure": {"cell": {"a": 4.486, "c": 4.18}, "sites": [["Mg", "2e", 0, 0.5, 0.5], ["Ga", "1a", 0, 0, 0], ["Sn", "1c", 0.5, 0.5, 0]], "relaxed_in": "r²SCAN", "starting_structure": "a calculated one from the Alexandria database"}, "ground_state": {"method": "r²SCAN", "program": "dft", "energy_above_hull_meV_per_atom": 105, "magnetic_order": "none"}, "notes_on_the_results": {"notes": ["The plasma frequency is 8.73 eV in the ab plane and 8.40 along c, with a root mean square of 8.63. On their own k-mesh, these sums have 0.34 states per eV and atom at the Fermi level.", "The resistivity times λ is 9.05 × 10⁻¹⁶ Ω m² in the ab plane and 9.27 along c, with a harmonic mean of 9.12."]}, "run_times": {"this_property": ["r²SCAN single point with band energies, 6 runs (4 atoms, 504 k-points): from 9 s (bands at 100 k-points) to 17 s (bands at 320 k-points) on 4 vCPUs (Intel Xeon), summing to 80 s.", "r²SCAN single point with band energies (4 atoms, 504 k-points, bands at 1,452 k-points): 9 s on 16 vCPUs (Intel Xeon).", "BoltzTraP2, band interpolation and Boltzmann transport, 4 runs (4 atoms, 5 bands): from 9 s (100 irreducible k-points) to 23 s (1,452 irreducible k-points) on 4 vCPUs (AMD EPYC), summing to 52 s.", "Together these used 11 vCPU-minutes."]}}